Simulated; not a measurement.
{"formula": "CaBi2ZrO6", "space_group": "R3", "property": "piezoelectric response", "method": {"name": "r²SCAN, from the Berry phases and stresses of strained cells, the Born charges and the vibrations at Γ, at 0 K", "program": "dft", "known_error": "In our tests of r²SCAN on three crystals like wurtzite, d₃₃ was 2 to 20% from the measured one, and a soft crystal's coefficients, or those whose electrons' and atoms' parts largely cancel, can be much further off."}, "notes": ["The coefficients are the independent ones of one domain, in Voigt's notation, with x along a and y in the plane of a and b. e is for a held strain, and d for a free crystal. Both change sign in the inverted crystal.", "The values leave out spin–orbit coupling.", "The remaining notes are on the crystal's structure and ground state.", "With spin–orbit coupling a gap in r²SCAN is usually too narrow, so it needn't be nearer the real one than the gap without."], "caution": "Some of these results are doubtful; see the notes after them.", "values": {"largest_longitudinal_e_C_per_m2": 4.48, "largest_longitudinal_d_pC_per_N": null, "largest_shear_d_pC_per_N": null, "size_of_hydrostatic_d_pC_per_N": 40.9, "largest_longitudinal_g_mV_m_per_N": 163, "largest_thickness_coupling_k2_percent": 47.0, "largest_shear_thickness_coupling_k2_percent": 77.5, "largest_clamped_film_e31f_C_per_m2": 7.01, "largest_harvesting_figure_GPa": 77.4, "e_C_per_m2": {"e11": -0.5, "e14": -0.94, "e15": -2.11, "e22": -2.21, "e31": -3.08, "e33": -2.17}, "d_pC_per_N": null, "elastic_constants_GPa": {"C11": 133, "C12": 88.2, "C13": 27.9, "C33": 87.6, "C44": 27.3, "C14": 14.0, "C15": -11.2}}, "structure": {"cell": {"a": 5.932, "c": 14.879}, "sites": [["Ca", "3a", 0, 0, 0], ["Bi", "3a", 0, 0, 0.2172], ["Bi", "3a", 0, 0, 0.714], ["Zr", "3a", 0, 0, 0.5042], ["O", "9b", 0.0148, 0.4199, 0.7804], ["O", "9b", 0.0271, 0.7503, 0.6087]], "relaxed_in": "r²SCAN", "starting_structure": "a calculated one from the Alexandria database"}, "ground_state": {"method": "r²SCAN", "program": "dft", "energy_above_hull_meV_per_atom": 46, "magnetic_order": "none"}, "notes_on_the_results": {"notes": ["Strain coefficients, for a free crystal, as calculated but too unsure to count: d₁₁ = −42.7, d₁₄ = −136, d₁₅ = −294, d₂₂ = −177, d₃₁ = −11.8 and d₃₃ = −17.3 pC/N.", "The longitudinal e is largest in size along (x, y, z) = (−0.06, 0.85, 0.53), at −4.48 C/m². Of that, +0.08 comes from the electrons with the atoms held, and −4.56 from the atoms' shifts.", "A plate's most nearly longitudinal thickness vibration has a coupling k² of up to 47.0%, with the plate's normal along (x, y, z) = (−0.10, 0.72, 0.69). Along it, the static permittivity with the cell held is 29.9, and the stiffness against stretching is 79 GPa. A shear thickness vibration's k² is up to 77.5%, with the normal along (x, y, z) = (0.39, 0.92, 0.08). Its motion is along (x, y, z) = (0.80, −0.23, −0.56), with an e of 2.99 C/m² in size and a stiffness at zero field of 8.3 GPa. The static permittivity along that normal is 35.2.", "In a film that its substrate holds in the plane, the transverse coefficient e₃₁,f, which is the charge on its faces for a stretch in the plane, is up to 7.01 C/m² in size, with the film's normal along (x, y, z) = (0.61, 0.79, 0.00). With that normal, e₃₁,f is −7.01 C/m² for a stretch along (x, y, z) = (0.72, −0.56, −0.41), against +0.54 for one across that. Of the −7.01, −0.02 comes from the electrons with the atoms held, and −6.99 from the atoms' shifts. The harvesting figure e₃₁,f²/ε is up to 77.4 GPa, with the normal along (x, y, z) = (0.78, 0.62, 0.07), where e₃₁,f is 6.67 C/m² in size and the film's relative permittivity is 65.0.", "The strain coefficients d are too unsure to count one by one, since together they would change by more than a quarter with C₁₁, C₂₂, … C₆₆ each 1 GPa stiffer and the vibrations stiffer by their likely error. Most of that change comes from the vibrations, the lowest of which is at 75 cm⁻¹. So stiffened, the largest longitudinal d would be 182 pC/N and the largest shear coefficient would be 349 pC/N. A plate's largest voltage coefficient g is less sensitive, and is 163 mV m/N in size, with the field along (x, y, z) = (−0.06, 0.76, 0.65). The hydrostatic coefficient, which is the polarisation that an equal pressure on all sides gives, is less sensitive, and is 40.9 pC/N in size. For a field along the polar axis, in whichever sense gives the larger result, the least of the three principal strain coefficients is 11.8 pC/N, so the crystal swells in every direction.", "Those oversensitive figures came out as follows: the largest longitudinal d 244.3 pC/N and the largest shear coefficient 472.0 pC/N.", "The remaining notes are on the crystal's structure and ground state.", "Without spin–orbit coupling, a wide gap in r²SCAN of an oxide of Bi is typically within about 10% of the measured edge of absorption."]}, "run_times": {"this_property": ["r²SCAN DFPT Γ-point phonons, permittivity and Born charges with their ground state (10 atoms, 4×4×4 k-mesh, further k-points of its own for the field's response): 24 s on 16 vCPUs (Intel Xeon).", "r²SCAN single point with Berry-phase polarisation, 5 runs (10 atoms, 5×5×5 k-mesh): 12 to 36 s each on 4 vCPUs (Intel Xeon), summing to 2.3 min.", "Together these used 16 vCPU-minutes."]}}